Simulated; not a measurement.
{"material": "A free film of hexagonal (P-3m1) La2O3 with (01-11) faces, 2 layers of cations thick, at its crystal's own lattice, bare", "series": ["A free film of hexagonal (P-3m1) La2O3 with (01-11) faces, at its crystal's own lattice, bare. What changes is the thickness."], "method": "Plane-wave PAW DFT in VASP 6.6.1, with static nuclei and a 600 eV cutoff, on a neutral periodic film of La4O6 with 14 Å of vacuum and a dipole correction. It was cut from the crystal's r²SCAN+rVV10 structure (indexed on a cell of 3.927, 3.927 and 6.079 Å at 90.0°, 90.0° and 120.0°), with a face of 3.927 × 7.237 Å at 74.3°. Energies are on a 3×1 k-mesh that is shifted off Γ. Levels are on a 4×2 one with Γ, which can miss a band's edge, and so are HSE06's energies, as differences from r²SCAN+rVV10's. One-shot HSE06 is HSE06's energy and levels on r²SCAN+rVV10's orbitals, without self-consistency. There is no vibrational energy, substrate or electrode. The learned potential PET-MAD, with an electrostatic term of ours, relaxed 181 arrangements of a face on 1 cut between the layers of cations, with the inside held, and then 10 whole films. With its steps, r²SCAN+rVV10 relaxed 1 structure. No larger cell was searched, and no other phase unless the film fell into it. Every atom was free, with no symmetry. The other functionals' values are single points on that structure and on its crystal's. By our own marks, a film keeps its phase if at most a twentieth of its middle layers' bonds break, as few are new, and as vectors they lie within 0.35 Å of the crystal's on average. A bond that moves by over 1.2 Å counts as broken.", "known_errors": ["r²SCAN+rVV10's bare surface energies, as means over Wulff shapes, against 17 measured on oxides, nearly all by calorimetry on powders: 28% off on average (our mark is 25%), and 7 are too large in size; the changes between them are 79% off (mark 50%), and 37 of 49 go the right way. This missed our marks. The measurements disagree too: monoclinic ZrO2 has 3.45 J/m² by its heat of solution (Radha et al., 2009), and 1.93 by that of adsorbing water (Drazin and Castro, 2015).", "r²SCAN+rVV10's shifts of the outer atoms, against 18 from diffraction on TiO2, Al2O3, MgO and ZnO: 64% off on average (our mark is 40%), and 12 are too large in size; 16 of 18 have the right sign. This missed our marks.", "The crystals' ionisation energies in HSE06, one-shot or self-consistent, against 9 from photoemission on oxides and GaN: 7% off on average (our mark is 10%), and 3 are too large in size; the changes between them are 71% off (mark 50%), and 24 of 27 go the right way. This missed our marks.", "A search with twice the effort, from another seed, found a lower form, by over 0.02 J/m², in 0 of 40 bare films that keep their phase. The largest gain was 0.00 J/m², or 0% of their mean surface energy.", "The records give the forms so found, but a film with no such start may have missed as much.", "In PBEsol, Quantum ESPRESSO's energies for each area differ from VASP's by 1.1% on average, in 82 of our bare films.", "On average over the 28 of our bare La2O3 films that had both, one-shot HSE06 differs from self-consistent HSE06 by 0.1% in the energy for each area, +0.13 eV (+2.4%) in the ionisation energy and +0.15 eV (+3.5%) in the gap."], "thickness_at_the_crystal's_density_nm": 0.59, "r²SCAN+rVV10_phase": "Of the 8 bonds that its middle has as cut, it has broken 0, and it has made 0 new. As vectors they lie 0.06 Å from the crystal's. The coordination there is 5.0. So it keeps its phase.", "energies": {"about": "The film's energy over that of its crystal, for the area of its two faces, so it's their mean.", "surface_energy_J_per_m2": {"r²SCAN+rVV10": 0.892, "r²SCAN": 0.723, "PBEsol": 0.69, "LDA": 0.822, "one-shot HSE06": 0.644, "HSE06": 0.646, "spread_as_percent_of_the_main_value": 28}, "the_compound's_usual_phase": "hexagonal (P-3m1)", "the_film's_energy_over_that_phase's_crystal_meV_per_cation": {"r²SCAN+rVV10": 761.9, "r²SCAN": 617.7, "PBEsol": 589.2, "LDA": 701.9, "one-shot HSE06": 549.6, "HSE06": 551.2}}, "r²SCAN+rVV10_stress": {"about": "The film's stress beyond its crystal's, as the mean of its two faces. It's positive where a face would shrink, and x is along the cell's first axis.", "surface_stress_N_per_m": {"xx": 1.79, "yy": 0.97, "xy": -0.01}}, "levels_eV": {"the_top's_vacuum_over_the_bottom's": {"r²SCAN+rVV10": 0.0, "r²SCAN": 0.0, "PBEsol": 0.0, "LDA": 0.0, "HSE06": 0.0}, "about_the_edges": "Against the vacuum beside each face. The film's own edges are its last filled and first empty levels, wherever in the film they lie. The crystal's edges are those of the bulk, placed by the mean potential at the middle layers' cations, so they leave out surface states and confinement.", "the_film's_own_edges": {"r²SCAN+rVV10": {"top": {"ionisation_energy": 4.99, "electron_affinity": 1.35}, "bottom": {"ionisation_energy": 4.99, "electron_affinity": 1.35}, "gap": 3.64}, "one-shot HSE06": {"top": {"ionisation_energy": 5.7, "electron_affinity": 1.21}, "bottom": {"ionisation_energy": 5.7, "electron_affinity": 1.2}, "gap": 4.5}, "HSE06": {"top": {"ionisation_energy": 5.59, "electron_affinity": 1.22}, "bottom": {"ionisation_energy": 5.59, "electron_affinity": 1.22}, "gap": 4.38}}, "the_crystal's_edges": {"r²SCAN+rVV10": {"top": {"ionisation_energy": 5.22, "electron_affinity": 0.96}, "bottom": {"ionisation_energy": 5.22, "electron_affinity": 0.96}, "gap": 4.25}, "one-shot HSE06": {"top": {"ionisation_energy": 5.93, "electron_affinity": 0.44}, "bottom": {"ionisation_energy": 5.93, "electron_affinity": 0.43}, "gap": 5.5}, "HSE06": {"top": {"ionisation_energy": 5.84, "electron_affinity": 0.46}, "bottom": {"ionisation_energy": 5.84, "electron_affinity": 0.46}, "gap": 5.38}}}, "r²SCAN+rVV10_structure": {"about": "Coordinations are Hoppe's effective ones, with their weighted bond lengths. An anion's charge is Bader's, with its hydrogens'. A face's anions are those down to 1.2 Å under its outer layer of cations.", "space_group_within_0.05_A": "C2/m", "its_cut_leaves_two_like_faces": true, "the_crystal": {"coordination": 6.0, "bond_A": 2.45, "bader_charge_e": 2.08, "anions": ["2 O on 4 cations at 2.38 Å, -1.36 e", "1 O on 6 cations at 2.71 Å, -1.43 e"]}, "layers_of_cations_from_the_top": {"coordination": [5.0, 5.0], "bond_A": [2.399, 2.399], "bader_charge_e": [2.07, 2.07]}, "spacings_between_them_A": [2.897], "their_changes_from_the_crystal's_percent": [-2.4], "each_face's_anions_and_any_foreign_ones_inside": {"top": ["1 O on 3 cations at 2.35 Å, -1.37 e", "1 O on 4 cations at 2.35 Å, -1.34 e", "1 O on 5 cations at 2.69 Å, -1.43 e"], "bottom": ["1 O on 3 cations at 2.35 Å, -1.37 e", "1 O on 4 cations at 2.35 Å, -1.34 e", "1 O on 5 cations at 2.69 Å, -1.43 e"]}, "cell_A": [[3.927, 0.0, 0.0], [1.964, 6.965, 0.0], [0.0, 0.0, 18.7]], "fractional_positions": {"O": "0.4488 0.1015 0.6253; 0.6704 0.6557 0.5663; 0.8826 0.2339 0.5273; 0.0659 0.8659 0.4727; 0.2785 0.4441 0.4337; 0.4995 0.9984 0.3747", "La": "0.0278 0.9438 0.5933; 0.3007 0.3980 0.5616; 0.6477 0.7020 0.4384; 0.9203 0.1562 0.4066"}}, "run_times": ["a crystal's r²SCAN+rVV10 relaxation in VASP, with steps from PET-MAD (5 atoms): 461 s on 8 vCPUs (AMD EPYC).", "a search of the faces with the learned potential PET-MAD, 2 runs (10 atoms): 66 to 77 s each on 16 vCPUs (AMD EPYC, Intel Xeon).", "a film's r²SCAN+rVV10 relaxation in VASP, with steps from PET-MAD (10 atoms): 253 s on 8 vCPUs (Intel Xeon).", "a film's single points in VASP, in r²SCAN+rVV10, r²SCAN, PBEsol and the LDA, with Bader's charges by critic2 (10 atoms): 296 s on 8 vCPUs (AMD EPYC).", "a film's one-shot HSE06 single point in VASP, after one in r²SCAN+rVV10 (10 atoms): 147 s on 16 vCPUs (Intel Xeon).", "a film's HSE06 single point in VASP, after one in r²SCAN+rVV10 (10 atoms): 596 s on 16 vCPUs (Intel Xeon).", "a crystal's single points in VASP, in r²SCAN+rVV10, r²SCAN, PBEsol and the LDA, with Bader's charges by critic2, 2 runs (5 atoms): 144 to 186 s each on 8 vCPUs (AMD EPYC).", "a crystal's one-shot HSE06 single point in VASP, after one in r²SCAN+rVV10, 2 runs (5 atoms): 117 to 155 s each on 8 vCPUs (AMD EPYC).", "a crystal's HSE06 single point in VASP, after one in r²SCAN+rVV10, 2 runs (5 atoms): 1,237 to 1,448 s each on 16 vCPUs (AMD EPYC)."]}